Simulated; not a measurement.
{"formula": "Al4Sb2O9", "space_group": "Pbam", "property": "band gap under pressure", "method": {"name": "r²SCAN, from cells of slightly less and more volume with the shape and atoms relaxed, at 0 K", "program": "dft", "known_error": "In our tests of r²SCAN on nine mostly stiff crystals without moments, the gap's dE/d ln V was on average 1.0 eV from the measured one and its dE/dP 7 meV per GPa, though a soft crystal's error per GPa can be many times that."}, "notes": ["The slopes leave out spin–orbit coupling, which can change them.", "The remaining notes are on the crystal's structure and ground state.", "The gap in r²SCAN is typically 20 to 30% too narrow, by our tests."], "values": {"gap_slope_with_pressure_meV_per_GPa": -22.6, "gap_slope_with_log_volume_eV": 2.81, "least_direct_gap_slope_with_log_volume_eV": 3.68, "hydrostatic_bulk_modulus_GPa": 124}, "structure": {"cell": {"a": 7.791, "b": 7.944, "c": 5.679}, "sites": [["Al", "4e", 0, 0, 0.2389], ["Al", "4g", 0.151, 0.3401, 0], ["Sb", "4h", 0.1837, 0.6685, 0.5], ["O", "2c", 0, 0.5, 0], ["O", "4g", 0.1332, 0.9079, 0], ["O", "4h", 0.1392, 0.924, 0.5], ["O", "8i", 0.1359, 0.2031, 0.2516]], "relaxed_in": "r²SCAN", "starting_structure": "a guess, made by putting other elements into another crystal's structure, and relaxing or resizing it with learned potentials"}, "ground_state": {"method": "r²SCAN", "program": "dft", "energy_above_hull_meV_per_atom": 0, "band_gap_eV": 3.4, "band_gap_with_spin_orbit_eV": 3.39, "magnetic_order": "none"}, "notes_on_the_results": {"notes": ["With 2% less and more volume (steps of 0.02 in ln V), and the shape and atoms relaxed, the pressure changes by +2.59 and −2.38 GPa, which is a bulk modulus of 124 GPa. Each 1% of volume changes a by 0.38%, b by 0.36% and c by 0.26%.", "The r²SCAN gap changes by −61 meV when squeezed and by +52 meV when stretched, so dE/d ln V is 2.81 eV and dE/dP is −22.6 meV per GPa.", "The least direct gap changes by −78 meV when squeezed and by +70 meV when stretched, so its dE/d ln V is 3.68 eV and its dE/dP is −29.7 meV per GPa."]}, "run_times": {"this_property": ["r²SCAN relaxation in a fixed cell, 6 runs (30 atoms, 120 k-points): from 15 s (2 steps) to 27 s (5 steps) on 16 vCPUs (AMD EPYC), summing to 2.1 min.", "r²SCAN single point with band energies, 3 runs (30 atoms, 24 k-points, bands at 49 k-points): 11 to 12 s each on 16 vCPUs (AMD EPYC), summing to 34 s.", "Together these used 43 vCPU-minutes."]}}